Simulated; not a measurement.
{"formula": "Cs2CuHgF6", "space_group": "I4/mmm", "property": "magnetic ordering temperature, exchange couplings and magnons", "method": {"name": "r²SCAN+U (U = 3 eV on Cu) fit to collinear orders' energies, with a classical Monte Carlo", "program": "The DFT code and UppASD 6.0.2", "known_error": "Our tests had too few crystals with such spins to give its error."}, "notes": ["These values belong to the calculated collinear order, which may well not be the real one, and another order would have others.", "The couplings are from the energies of collinear orders, with the relaxed crystal held. 14 runs were made, in cells of up to 40 atoms. The k-meshes have 12 to 36 points.", "The Curie–Weiss temperature is much rougher than an ordering temperature, and can have the wrong sign where couplings compete.", "With the same couplings, quantum spins S would have mean-field and Curie–Weiss temperatures (S + 1)/S times as large as these classical ones.", "With a U the couplings and magnons may still be too strong. Classical spins order too low, which can hide that in the temperature.", "The values leave out spin–orbit coupling.", "The remaining notes are on the crystal's structure and ground state.", "In our tests on five chlorides and bromides, the gap in r²SCAN with a U was up to 1.5 eV too narrow. We have tested no fluoride, whose gap may be several eV too narrow.", "r²SCAN+U can choose the wrong magnetic order, or give one to a crystal that really has none.", "With a U, an order of the d orbitals can distort a crystal far more than it really does."], "caution": "Some of these results are doubtful; see the notes after them.", "structure": {"cell": {"a": 6.237, "c": 9.063}, "sites": [["Cs", "4d", 0, 0.5, 0.25], ["Cu", "2a", 0, 0, 0], ["Hg", "2b", 0, 0, 0.5], ["F", "4e", 0, 0, 0.2705], ["F", "8h", 0.217, 0.217, 0]], "relaxed_in": "r²SCAN+U (U = 3 eV on Cu)", "starting_structure": "a calculated one from the Open Quantum Materials Database"}, "values": {"curie_temperature_K": null}, "ground_state": {"method": "r²SCAN+U", "program": "dft", "energy_above_hull_meV_per_atom": 0, "magnetic_order": "ferromagnetic", "kind_of_order_is_decided_in_this_method": false}, "notes_on_the_results": {"notes": ["Without a U, this fit gave KCuF₃ five times its measured temperature, so with spins on Cu none of the figures below is given as a value.", "They are fitted to E = −Σ J e·e over pairs of unit vectors, so a positive J favours parallel spins. There are 4 couplings, out to 9.1 Å, which take in those of longer bonds. Of the couplings, 1 is too small to tell from none, and taken as none. The fit misses the energies by 0.00 meV per spin, where those energies span 1.2 meV per spin. The spins are Cu 1.0 μB, by the orders' net moments. One of the orders lies 0.29 meV per spin below the calculated order.", "The chief couplings in meV, each with the first atom's number of such neighbours: Cu–Cu −0.18 (4 at 6.24 Å), +0.11 (8 at 6.32 Å), −0.01 (2 at 9.06 Å).", "All of one atom's couplings add up to: Cu +0.16 meV.", "Cooled in UppASD, the model ends in another collinear order, 0.29 meV per spin below this order. That gain is 77.9% of the cooled state's energy. In that state the Cu–Cu pairs at 6.24 Å that are parallel in this order have a mean cosine of −1.00, and the Cu–Cu pairs at 6.32 Å that are parallel in this order have a mean cosine of 0.00.", "In a classical Monte Carlo (UppASD) the cooled state orders at 1.4 K, against 2.9 K in mean field. That state isn't the collinear order that was calculated. The Curie–Weiss temperature is +0.64 K for these classical spins.", "The remaining notes are on the crystal's structure and ground state.", "The crystal's relaxation began in space group Fm-3m with 10 atoms in the primitive cell, and didn't keep that symmetry.", "The magnetic order is undecided, since the lowest states are too close to rank with confidence.", "The gap depends on the order: in r²SCAN+U and on the same k-points, another state, with opposed spins and no net moment, has a gap that is 0.27 eV wider."]}, "run_times": {"this_property": ["r²SCAN+U single point, 12 runs (spin-polarised): from 21 s (20 atoms, 36 k-points) to 80 s (40 atoms, 16 k-points) on 4 vCPUs (Intel Xeon), summing to 8.5 min.", "r²SCAN+U single point, 2 runs (40 atoms, 16 k-points, spin-polarised): 8 to 37 s each on 16 vCPUs.", "UppASD, classical Heisenberg Monte Carlo temperature scan with the model's ground state (1 spin and 7 couplings per cell, supercells of some thousands of spins): 20 s on 16 vCPUs (Intel Xeon).", "Together these used 51 vCPU-minutes."]}}